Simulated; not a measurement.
{"formula": "SrSc2Ni9", "space_group": "R-3m", "property": "electric field gradients and quadrupole couplings", "method": {"name": "r²SCAN", "program": "our DFT code", "known_error": "In our tests on 74 crystals, none a known magnet or with a U, 83 quadrupole couplings lay typically 10% from the measured ones, but small ones can be far off, and in four salts with nearly degenerate d orbitals Fe's Mössbauer splittings were mostly 1.6 to 3 times too large."}, "notes": ["The gradients are for atoms at rest. Vzz is the tensor's principal value of largest size. A coupling is the size of eQVzz/h, for the isotope's tabulated quadrupole moment Q (Stone, IAEA, INDC(NDS)-0833, 2021). A site's number counts its element's sites in the structure's order.", "The gradients are those of the magnetic state, whose order, uneven filling of the orbitals or slight distortion can give a site a gradient or an asymmetry that the structure's symmetry forbids. Where it makes a site's atoms differ, the largest is given. An NQR line leaves out the hyperfine field of that order, which would split it."], "caution": "Some of these results are doubtful; see the notes after them.", "values": {"sites": {"Sr": {"Vzz_1e21_V_per_m2": 4.11, "asymmetry": 0.0, "isotope": "87Sr", "quadrupole_coupling_size_MHz": 30.3, "highest_NQR_line_MHz": 5.06}, "Sc": {"Vzz_1e21_V_per_m2": 0.9, "asymmetry": 0.0, "Vzz_axis": "along c", "isotope": "45Sc", "quadrupole_coupling_size_MHz": 4.77, "highest_NQR_line_MHz": 1.02}, "Ni1": {"Vzz_1e21_V_per_m2": -1.71, "asymmetry": 0.0, "isotope": "61Ni", "quadrupole_coupling_size_MHz": 6.7, "highest_NQR_line_MHz": 3.35}, "Ni2": {"Vzz_1e21_V_per_m2": -0.77, "asymmetry": 0.0, "isotope": "61Ni", "quadrupole_coupling_size_MHz": 3.03, "highest_NQR_line_MHz": 1.52}, "Ni3": {"Vzz_1e21_V_per_m2": -2.59, "asymmetry": 0.52, "isotope": "61Ni", "quadrupole_coupling_size_MHz": 10.1, "highest_NQR_line_MHz": 5.29}}}, "structure": {"cell": {"a": 4.906, "c": 23.543}, "sites": [["Sr", "3a", 0, 0, 0], ["Sc", "6c", 0, 0, 0.1418], ["Ni", "3b", 0, 0, 0.5], ["Ni", "6c", 0, 0, 0.3331], ["Ni", "18h", 0.1647, 0.8353, 0.2479]], "relaxed_in": "r²SCAN", "starting_structure": "a calculated one from the Alexandria database"}, "ground_state": {"method": "r²SCAN", "program": "our DFT code", "energy_above_hull_meV_per_atom": 37, "magnetic_order": "ferromagnetic"}, "notes_on_the_results": {"notes": ["The gradient at Ni1, Ni2 and Ni3 is less sure than the known error says. In our repeats of gradients over 0.3 × 10²¹ V/m² that passed our other checks, our DFT code's and VASP's sizes differed by over a quarter at 17 of 48 sites of Ni and 12 of 44 of Ir, against 4% of all others.", "At Sr, Ni1, Ni2 and Ni3, a coarser mesh of k-points may change the gradient by up to a quarter, or by 0.04 × 10²¹ V/m² where it is small.", "The remaining notes are on the crystal's structure and ground state.", "DFT often gives a metal weak moments that the real one lacks, so this one's may not be real."]}, "run_times": {"this_property": ["Our DFT code, r²SCAN single point with electric field gradients, 2 runs (12 atoms, spin-polarised): 30 s (500 k-points) and 49 s (1,323 k-points) on 16 vCPUs (AMD EPYC)."]}}